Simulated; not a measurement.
{"formula": "Fr2KGa3F12", "space_group": "R-3m", "property": "band gap", "method": {"name": "HSE06, without phonons or spin–orbit coupling, but for the values that name the coupling", "program": "dft"}, "notes": ["The change that spin–orbit coupling makes to the gap is from HSE06 made self-consistent with it.", "Coordinates of k are in the reciprocal axes of the conventional cell.", "The remaining notes are on the crystal's structure and ground state.", "Nearly all the compounds of Fr from which the hull is built are copies of like elements' compounds, so a missing competing phase is likelier than usual."], "structure": {"cell": {"a": 7.4, "c": 18.91}, "sites": [["Fr", "6c", 0, 0, 0.3848], ["K", "3a", 0, 0, 0], ["Ga", "9d", 0.5, 0, 0.5], ["F", "18h", 0.1262, 0.8738, 0.1596], ["F", "18h", 0.156, 0.844, 0.737]], "relaxed_in": "r²SCAN", "starting_structure": "a guess, made by putting other elements into another crystal's structure, with its cell estimated from like compounds, by learned potentials and a fit to DFT's volumes"}, "values": {"band_gap_eV": 7.87, "gap_type": "indirect", "valence_top_at": "zone-boundary point k = (0, 0, 1.5)", "conduction_bottom_at": "Γ", "least_direct_gap_eV": 7.91, "least_direct_gap_at": "Γ", "band_gap_with_spin_orbit_eV": 7.65, "least_direct_gap_with_spin_orbit_eV": 7.69}, "ground_state": {"method": "r²SCAN", "program": "dft", "energy_above_hull_meV_per_atom": 0, "band_gap_eV": 6.47, "band_gap_with_spin_orbit_eV": 6.42, "magnetic_order": "none"}, "notes_on_the_results": {"on_the_method": {"known_error": "In our tests on 19 halides to which it gave over 6 eV, HSE06 was 2 eV narrower than the measured gap on average."}}, "run_times": {"this_property": ["HSE06 single point with band energies, 2 runs (18 atoms, 16 k-points, bands at 2 k-points): 16 to 20 s each on 16 vCPUs (Intel Xeon).", "HSE06+SOC single point with band energies (18 atoms, 16 k-points, bands at 2 k-points): 6.6 min on 32 vCPUs (Intel Xeon).", "Together these used 3.7 vCPU-hours."]}}